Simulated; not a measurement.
{"material": "amorphous Zr₀.₉Al₀.₁O₁.₉₅ on monolayer WSe₂", "family": "amorphous insulators on monolayer channels", "design": {"channel": "WSe2", "host": "Zr", "guest": "Al", "share": 0.1, "nitrogen": 0}, "what": "one periodic stack of amorphous Zr₀.₉Al₀.₁O₁.₉₅ and monolayer WSe₂, with two interfaces", "formula": "Al4W12Zr36H8O82Se24", "method": "A stack is periodic, with one perfect trigonal prismatic sheet of 12 formula units between the two faces of a film of the insulator. The film was melted and quenched alone by the learned potential PET-MAD, with every mass set to 25 u, and four hydrogens on each face, which extra anions balance (two H₂O in an oxide). Restraints kept it within 21 Å, the anions apart, and each hydrogen on an anion near its face. That potential, with D3's dispersion, laid the sheet on the film and set the stack's height. Then r²SCAN+rVV10 relaxed its atoms for up to about eight steps at Γ, and r²SCAN at one other k-point lined up the sheet and the film's middle by the potentials at their atoms. The insulator's edges are medians over 6 cells of the glass alone, which PET-MAD quenched and r²SCAN relaxed. They are from PBE0 with 1/ε∞ of exact exchange, in one snapshot of PET-MAD's zero-point and 300 K vibrations. The sheet is cut from the 2H crystal, as r²SCAN+rVV10 relaxes that. Its edges are the free sheet's in HSE06, each moved as spin–orbit coupling moves r²SCAN's. The code is our DFT code, but for the crystal, the spin–orbit shifts and the glass's ε∞, which are VASP's.", "check_against_measurements": {"summary": "This method failed its check, against 20 barriers for holes by photoemission on MoS₂ and WS₂ of one or more layers. A change of insulator was 1.31 eV off (root mean square), where 0.5 was allowed and predicting no change gives 1.28. The values were 1.0 eV off, and the worst, one each of TiO₂ and ZnO, 2.5 eV. Three changes of channel on silica were 0.95 eV off, against 0.57. Six conduction edges by internal photoemission were from 0.4 eV too low to 1.4 eV too high. These figures are from before hydrogen was tethered to the anions in the melt. The channel's gap, which the barrier for electrons subtracts, is unchecked, as are the density, the permittivity and the bonds.", "properties": {}}, "caveats": ["The barriers rest on the dipoles of the film's faces, which the potential and the assumed amount of hydrogen set, and the standard errors leave that out. The potential feels no long-range field, and nothing keeps a film unpolarised. So a stack's barriers are for the film's middle, between faces whose own can differ by 2 eV. An insulator that is grown on a sheet may meet it quite differently, and its screening of the sheet's gap isn't included.", "A stack has a gap if r²SCAN gives it over 0.3 eV at its one k-point. The others are averaged in, and the mean is unsound if they are the majority.", "By our own rule, a cell is partly crystallised if its cations' strongest Bragg peak is over half a perfect crystal's. Glassy ones have 0.15 to 0.4 of it, and some lie between.", "The hybrid's gaps of these glasses can miss those of real films by about 2 eV either way. Silica's is 9.9 eV against a measured 8.9 (Afanas'ev and Stesmans, 2000).", "The quick quench leaves defects in some films, such as molecules of water, or silicon with under four anions."], "this_stack": {"electron_barrier_ev": 1.094, "hole_barrier_ev": 2.789, "r2scan_gap_at_one_k_point_ev": 2.307}, "mean_of_all_stacks": {"electron_barrier_ev": 1.138, "hole_barrier_ev": 2.744, "percent_with_a_gap": 100.0}, "partly_crystallised": false, "strongest_bragg_peak_of_the_cations": 0.218, "closest_pair_across_without_hydrogen": {"atoms": "Se–O", "angstrom": 3.11}, "hydrogens_on_no_anion": 0, "oxygens_with_two_or_more_hydrogens": 0, "quench_ps": 13.8, "structure_from_learned_potential": {"lattice_angstrom": [[11.424, 0.0, 0.0], [-5.712, 9.894, 0.0], [0.0, 0.0, 25.057]], "sites_fractional": [["W", 0.1826, 0.6634, 0.0548], ["Se", 0.8504, 0.3306, 0.9885], ["Se", 0.8495, 0.3306, 0.1211], ["W", 0.3515, 0.9976, 0.054], ["Se", 0.0166, 0.6627, 0.9877], ["Se", 0.0165, 0.6645, 0.1208], ["W", 0.1836, 0.1653, 0.0541], ["Se", 0.8488, 0.8299, 0.9881], ["Se", 0.8522, 0.8321, 0.1215], ["W", 0.3503, 0.4971, 0.0555], ["Se", 0.0166, 0.1642, 0.9883], ["Se", 0.0174, 0.1637, 0.1211], ["W", 0.5178, 0.8308, 0.0554], ["Se", 0.1833, 0.4962, 0.9893], ["Se", 0.1829, 0.4973, 0.1214], ["W", 0.5166, 0.3307, 0.055], ["Se", 0.1835, 0.9974, 0.9878], ["Se", 0.1836, 0.9969, 0.1183], ["W", 0.6851, 0.6649, 0.056], ["Se", 0.3511, 0.3323, 0.9884], ["Se", 0.3494, 0.3298, 0.1214], ["W", 0.8505, 0.9972, 0.0547], ["Se", 0.519, 0.6638, 0.9904], ["Se", 0.5168, 0.664, 0.1221], ["W", 0.6836, 0.164, 0.0547], ["Se", 0.3507, 0.8295, 0.9888], ["Se", 0.3498, 0.831, 0.1209], ["W", 0.8504, 0.4976, 0.0547], ["Se", 0.5178, 0.1649, 0.9882], ["Se", 0.5165, 0.1635, 0.1208], ["W", 0.0151, 0.8291, 0.0538], ["Se", 0.6835, 0.4985, 0.9892], ["Se", 0.6837, 0.4965, 0.1216], ["W", 0.0162, 0.3299, 0.0551], ["Se", 0.6835, 0.9969, 0.9885], ["Se", 0.6841, 0.9981, 0.1212], ["O", 0.4038, 0.0985, 0.5328], ["O", 0.7071, 0.006, 0.7243], ["Zr", 0.9954, 0.6763, 0.3925], ["O", 0.9044, 0.2719, 0.4291], ["O", 0.29, 0.0338, 0.3576], ["O", 0.4226, 0.6055, 0.5421], ["O", 0.5694, 0.0641, 0.6458], ["Zr", 0.1173, 0.8807, 0.7287], ["O", 0.0513, 0.7587, 0.5492], ["Zr", 0.4367, 0.8022, 0.5175], ["O", 0.4203, 0.4859, 0.6291], ["O", 0.0525, 0.9918, 0.6873], ["Zr", 0.9116, 0.3559, 0.5032], ["O", 0.5838, 0.9783, 0.4858], ["O", 0.6286, 0.8553, 0.566], ["Zr", 0.5832, 0.781, 0.3852], ["Zr", 0.182, 0.7497, 0.6078], ["O", 0.8401, 0.9489, 0.6458], ["O", 0.5441, 0.5714, 0.392], ["O", 0.8137, 0.7534, 0.5775], ["O", 0.959, 0.8531, 0.7745], ["O", 0.1962, 0.3911, 0.8109], ["O", 0.8235, 0.6319, 0.8605], ["Zr", 0.5342, 0.5866, 0.7121], ["Zr", 0.3562, 0.5812, 0.8179], ["O", 0.3353, 0.553, 0.7279], ["O", 0.2169, 0.2262, 0.3454], ["Zr", 0.6817, 0.4648, 0.3774], ["O", 0.5515, 0.7382, 0.6592], ["O", 0.3711, 0.4483, 0.2623], ["O", 0.4842, 0.3499, 0.3457], ["O", 0.5456, 0.6161, 0.7971], ["Zr", 0.1204, 0.1995, 0.5], ["O", 0.1391, 0.401, 0.5], ["Zr", 0.203, 0.9557, 0.5138], ["O", 0.385, 0.3545, 0.7339], ["O", 0.82, 0.4792, 0.5308], ["O", 0.8605, 0.5659, 0.3391], ["Zr", 0.9751, 0.3614, 0.6527], ["O", 0.5264, 0.9323, 0.3742], ["O", 0.1464, 0.3331, 0.6481], ["O", 0.735, 0.7506, 0.7272], ["O", 0.3812, 0.8698, 0.5845], ["O", 0.1602, 0.4347, 0.3571], ["O", 0.8955, 0.155, 0.8641], ["Al", 0.253, 0.6102, 0.3713], ["Zr", 0.8689, 0.6839, 0.5102], ["O", 0.6628, 0.5656, 0.655], ["Zr", 0.8184, 0.4685, 0.828], ["O", 0.8195, 0.181, 0.3356], ["O", 0.5405, 0.3701, 0.4518], ["O", 0.0071, 0.4059, 0.576], ["Zr", 0.7554, 0.9662, 0.5016], ["O", 0.0226, 0.5437, 0.4542], ["O", 0.6197, 0.544, 0.5266], ["O", 0.2437, 0.8158, 0.6876], ["Zr", 0.8815, 0.9705, 0.732], ["O", 0.4808, 0.1135, 0.4233], ["Zr", 0.365, 0.4404, 0.3406], ["O", 0.5473, 0.2226, 0.7232], ["O", 0.9144, 0.1513, 0.5202], ["Zr", 0.3561, 0.9215, 0.3975], ["Zr", 0.1892, 0.6373, 0.7279], ["O", 0.7414, 0.5354, 0.7649], ["Zr", 0.6606, 0.9478, 0.6479], ["O", 0.531, 0.3065, 0.5906], ["O", 0.8273, 0.8417, 0.4801], ["O", 0.2317, 0.1113, 0.4655], ["O", 0.0665, 0.0266, 0.5455], ["O", 0.21, 0.9513, 0.6019], ["O", 0.8245, 0.1803, 0.6514], ["O", 0.3773, 0.6377, 0.8935], ["Zr", 0.9871, 0.9076, 0.6136], ["Zr", 0.4764, 0.5271, 0.4693], ["O", 0.0188, 0.8578, 0.354], ["O", 0.0206, 0.6512, 0.744], ["O", 0.278, 0.3151, 0.5557], ["O", 0.9915, 0.7476, 0.6543], ["O", 0.5641, 0.7443, 0.4645], ["O", 0.1935, 0.7257, 0.3667], ["O", 0.3382, 0.1856, 0.6531], ["Zr", 0.9069, 0.909, 0.4063], ["O", 0.0287, 0.1168, 0.4266], ["O", 0.8259, 0.4082, 0.677], ["O", 0.4048, 0.6504, 0.3391], ["O", 0.8059, 0.5993, 0.4348], ["O", 0.2699, 0.0506, 0.7529], ["Zr", 0.9802, 0.3082, 0.8109], ["Zr", 0.699, 0.1978, 0.7126], ["O", 0.317, 0.366, 0.4335], ["Zr", 0.6788, 0.1346, 0.4155], ["Zr", 0.7642, 0.7205, 0.8074], ["O", 0.7876, 0.9112, 0.8155], ["O", 0.7596, 0.9887, 0.4191], ["O", 0.961, 0.055, 0.3269], ["Zr", 0.0067, 0.2391, 0.3727], ["O", 0.9832, 0.4602, 0.8489], ["O", 0.3144, 0.6373, 0.439], ["O", 0.0115, 0.1718, 0.7535], ["Al", 0.3883, 0.3237, 0.6093], ["Zr", 0.6038, 0.6569, 0.5923], ["O", 0.709, 0.2365, 0.4932], ["O", 0.1584, 0.0159, 0.2414], ["O", 0.1744, 0.5805, 0.6437], ["Zr", 0.4184, 0.0797, 0.6096], ["Zr", 0.3728, 0.2148, 0.4072], ["O", 0.6699, 0.3337, 0.8726], ["Zr", 0.1396, 0.0356, 0.3155], ["Zr", 0.6213, 0.3452, 0.5201], ["Al", 0.3868, 0.2012, 0.7227], ["O", 0.0613, 0.4222, 0.7309], ["Zr", 0.8319, 0.5819, 0.694], ["Zr", 0.2362, 0.4746, 0.5832], ["O", 0.2985, 0.8593, 0.4732], ["O", 0.7026, 0.3072, 0.3829], ["O", 0.8041, 0.2904, 0.7796], ["Al", 0.1739, 0.5668, 0.4798], ["Zr", 0.1985, 0.3379, 0.7279], ["O", 0.2243, 0.6433, 0.5428], ["O", 0.2923, 0.703, 0.7954], ["O", 0.0289, 0.8225, 0.4537], ["O", 0.7516, 0.8047, 0.3565], ["H", 0.3768, 0.5202, 0.2409], ["H", 0.175, 0.0113, 0.2039], ["H", 0.8072, 0.2574, 0.328], ["H", 0.8741, 0.0052, 0.3097], ["H", 0.8212, 0.9913, 0.8387], ["H", 0.842, 0.1572, 0.8933], ["H", 0.3589, 0.707, 0.9052], ["H", 0.6195, 0.3583, 0.8961]]}, "structure_after_r2scan": {"lattice_angstrom": [[11.424, 0.0, 0.0], [-5.712, 9.894, 0.0], [0.0, 0.0, 25.057]], "sites_fractional": [["W", 0.2323, 0.6454, 0.0573], ["Se", 0.8998, 0.3128, 0.9906], ["Se", 0.8997, 0.3127, 0.124], ["W", 0.4018, 0.981, 0.0573], ["Se", 0.0664, 0.6454, 0.9901], ["Se", 0.0663, 0.646, 0.124], ["W", 0.233, 0.1471, 0.0569], ["Se", 0.8997, 0.8124, 0.9903], ["Se", 0.9008, 0.8132, 0.1241], ["W", 0.4005, 0.4797, 0.0573], ["Se", 0.0663, 0.1463, 0.9902], ["Se", 0.0668, 0.1461, 0.1241], ["W", 0.5671, 0.8119, 0.0575], ["Se", 0.2322, 0.478, 0.9909], ["Se", 0.2332, 0.4792, 0.124], ["W", 0.5669, 0.3127, 0.0572], ["Se", 0.2335, 0.9796, 0.9906], ["Se", 0.2338, 0.9794, 0.1224], ["W", 0.7338, 0.6466, 0.0577], ["Se", 0.4004, 0.3135, 0.9903], ["Se", 0.4, 0.3126, 0.1239], ["W", 0.9009, 0.9796, 0.0572], ["Se", 0.5681, 0.6458, 0.9908], ["Se", 0.5667, 0.6457, 0.1244], ["W", 0.733, 0.1462, 0.0574], ["Se", 0.4003, 0.8138, 0.9918], ["Se", 0.4001, 0.8127, 0.1239], ["W", 0.9002, 0.4796, 0.0573], ["Se", 0.5673, 0.1466, 0.9904], ["Se", 0.5673, 0.1469, 0.1243], ["W", 0.0657, 0.8115, 0.0569], ["Se", 0.7339, 0.4805, 0.9909], ["Se", 0.7334, 0.4792, 0.1241], ["W", 0.066, 0.3118, 0.0575], ["Se", 0.7334, 0.979, 0.9908], ["Se", 0.7339, 0.9794, 0.1239], ["O", 0.3883, 0.1044, 0.5322], ["O", 0.6926, 0.0111, 0.7229], ["Zr", 0.9811, 0.6829, 0.3917], ["O", 0.8898, 0.2794, 0.4282], ["O", 0.2775, 0.0423, 0.3546], ["O", 0.4082, 0.6128, 0.5417], ["O", 0.5571, 0.0723, 0.6442], ["Zr", 0.1048, 0.8864, 0.729], ["O", 0.0364, 0.7658, 0.5489], ["Zr", 0.4216, 0.8099, 0.5169], ["O", 0.4049, 0.4922, 0.6284], ["O", 0.0396, 0.9954, 0.6865], ["Zr", 0.8956, 0.3612, 0.5028], ["O", 0.5697, 0.9857, 0.4856], ["O", 0.6148, 0.8618, 0.5653], ["Zr", 0.569, 0.7871, 0.3845], ["Zr", 0.1666, 0.7553, 0.608], ["O", 0.8292, 0.9578, 0.6449], ["O", 0.5275, 0.5771, 0.3919], ["O", 0.7991, 0.7581, 0.5774], ["O", 0.9493, 0.8617, 0.7755], ["O", 0.1843, 0.3957, 0.8104], ["O", 0.8068, 0.6336, 0.86], ["Zr", 0.521, 0.5919, 0.7106], ["Zr", 0.3465, 0.5862, 0.8178], ["O", 0.3222, 0.5592, 0.7273], ["O", 0.202, 0.2312, 0.3451], ["Zr", 0.6668, 0.4722, 0.3766], ["O", 0.5441, 0.7466, 0.6588], ["O", 0.3519, 0.4501, 0.2619], ["O", 0.4688, 0.3574, 0.3453], ["O", 0.5363, 0.6247, 0.793], ["Zr", 0.107, 0.2061, 0.4992], ["O", 0.1244, 0.4075, 0.5009], ["Zr", 0.1888, 0.9613, 0.5131], ["O", 0.3723, 0.3616, 0.7329], ["O", 0.804, 0.4856, 0.5291], ["O", 0.8461, 0.5725, 0.3385], ["Zr", 0.9603, 0.3698, 0.653], ["O", 0.5103, 0.9378, 0.3743], ["O", 0.1318, 0.3403, 0.6475], ["O", 0.7321, 0.7518, 0.7244], ["O", 0.366, 0.8773, 0.5836], ["O", 0.1448, 0.4389, 0.3572], ["O", 0.8868, 0.1575, 0.8633], ["Al", 0.2371, 0.6149, 0.3716], ["Zr", 0.8541, 0.6896, 0.5095], ["O", 0.6461, 0.567, 0.6538], ["Zr", 0.8006, 0.4691, 0.8288], ["O", 0.799, 0.1817, 0.3356], ["O", 0.5233, 0.376, 0.4508], ["O", 0.9888, 0.4131, 0.5759], ["Zr", 0.7408, 0.9716, 0.5006], ["O", 0.0079, 0.5501, 0.454], ["O", 0.6039, 0.5507, 0.5252], ["O", 0.2321, 0.8221, 0.6876], ["Zr", 0.8701, 0.9768, 0.7312], ["O", 0.4632, 0.1182, 0.4228], ["Zr", 0.348, 0.4461, 0.3389], ["O", 0.5322, 0.2261, 0.7241], ["O", 0.8993, 0.1577, 0.5188], ["Zr", 0.3399, 0.928, 0.3959], ["Zr", 0.1765, 0.6437, 0.7286], ["O", 0.7292, 0.5382, 0.7648], ["Zr", 0.6502, 0.9571, 0.6465], ["O", 0.5156, 0.3126, 0.5895], ["O", 0.8119, 0.8468, 0.4793], ["O", 0.2154, 0.1146, 0.4639], ["O", 0.0517, 0.0327, 0.5445], ["O", 0.1956, 0.9578, 0.6015], ["O", 0.8115, 0.1877, 0.6508], ["O", 0.3986, 0.6412, 0.8922], ["Zr", 0.9739, 0.9132, 0.6127], ["Zr", 0.4591, 0.5331, 0.4688], ["O", 0.0077, 0.8659, 0.3537], ["O", 0.0092, 0.659, 0.7439], ["O", 0.2632, 0.3204, 0.5555], ["O", 0.9799, 0.7526, 0.6534], ["O", 0.549, 0.7523, 0.4636], ["O", 0.1783, 0.7306, 0.3665], ["O", 0.3251, 0.1922, 0.6529], ["Zr", 0.8943, 0.9157, 0.4059], ["O", 0.0131, 0.1237, 0.4258], ["O", 0.8116, 0.4156, 0.6776], ["O", 0.3888, 0.6551, 0.3396], ["O", 0.7919, 0.605, 0.434], ["O", 0.2557, 0.0578, 0.753], ["Zr", 0.9679, 0.3129, 0.8115], ["Zr", 0.6848, 0.2032, 0.7126], ["O", 0.2987, 0.3695, 0.434], ["Zr", 0.6615, 0.1405, 0.4151], ["Zr", 0.7532, 0.7246, 0.8064], ["O", 0.7712, 0.9147, 0.812], ["O", 0.7449, 0.9947, 0.4184], ["O", 0.9456, 0.0589, 0.3267], ["Zr", 0.9886, 0.2437, 0.3717], ["O", 0.9662, 0.4621, 0.8488], ["O", 0.2985, 0.6406, 0.4392], ["O", 0.9984, 0.1773, 0.7517], ["Al", 0.3739, 0.3301, 0.609], ["Zr", 0.5897, 0.663, 0.5914], ["O", 0.6931, 0.243, 0.4925], ["O", 0.1404, 0.0231, 0.2379], ["O", 0.1591, 0.5863, 0.6436], ["Zr", 0.4041, 0.0856, 0.609], ["Zr", 0.3561, 0.2212, 0.406], ["O", 0.6529, 0.33, 0.8711], ["Zr", 0.126, 0.042, 0.3132], ["Zr", 0.605, 0.3515, 0.5189], ["Al", 0.3731, 0.2076, 0.7226], ["O", 0.0492, 0.429, 0.7311], ["Zr", 0.8172, 0.591, 0.6936], ["Zr", 0.2207, 0.4806, 0.583], ["O", 0.284, 0.8656, 0.4721], ["O", 0.6844, 0.3126, 0.3824], ["O", 0.7921, 0.2919, 0.7787], ["Al", 0.1584, 0.5726, 0.4801], ["Zr", 0.185, 0.3445, 0.7272], ["O", 0.2089, 0.6497, 0.5428], ["O", 0.2752, 0.7026, 0.7973], ["O", 0.0138, 0.8282, 0.453], ["O", 0.738, 0.807, 0.3576], ["H", 0.3533, 0.4998, 0.2308], ["H", 0.1833, 0.0073, 0.2076], ["H", 0.7861, 0.2558, 0.3246], ["H", 0.861, 0.0098, 0.3077], ["H", 0.8088, 0.9943, 0.8358], ["H", 0.8285, 0.1505, 0.8923], ["H", 0.4059, 0.7182, 0.9111], ["H", 0.5801, 0.3294, 0.8904]]}, "definitions": "The barrier for holes is the channel's valence edge less the insulator's, and that for electrons is the insulator's conduction edge less the channel's. By our own rule, the glass's valence edge passes over one filled level for every 20 anions, which in oxides usually puts it 0.2 to 0.7 eV under the highest, and with nitrogen can put it further. Its conduction edge passes over up to as many empty levels that are spread over fewer than ten atoms.", "run_times": ["r²SCAN and HSE06 on the channel in our DFT code, 2 runs (3 to 12 atoms): 24 to 45 s each on 16 vCPUs (AMD EPYC, Intel Xeon).", "melt, quench and vibrations of the glass with PET-MAD, 6 runs (103 atoms): 2,084 to 2,220 s each on 4 vCPUs (AMD EPYC).", "r²SCAN relaxation of the glass in our DFT code, 6 runs (103 atoms): 127 to 911 s each on 16 vCPUs (AMD EPYC, Intel Xeon).", "levels of the glass in our DFT code, once with HSE06 and twice with dielectric-dependent PBE0, 6 runs (103 atoms): 203 to 425 s each on 16 vCPUs (AMD EPYC, Intel Xeon).", "melt and quench of the film with PET-MAD, 16 runs (130 atoms): 946 to 2,653 s each on 4 vCPUs (AMD EPYC, Intel Xeon).", "relaxation of the sheet on the film with PET-MAD and D3, 16 runs (166 atoms): 270 to 628 s each on 4 vCPUs (AMD EPYC, Intel Xeon).", "r²SCAN+rVV10 relaxation of the stack in our DFT code, 16 runs (166 atoms): 73 to 210 s each on 16 vCPUs (AMD EPYC, Intel Xeon)."]}